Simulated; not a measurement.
{"formula": "PdPtAg14", "space_group": "Amm2", "property": "electric field gradients and quadrupole couplings", "method": {"name": "r²SCAN", "program": "our DFT code", "known_error": "These runs use's own PAW data, which differ from the ground state's."}, "notes": ["The gradients are for atoms at rest. Vzz is the tensor's principal value of largest size. A coupling is the size of eQVzz/h, for the isotope's tabulated quadrupole moment Q (Stone, IAEA, INDC(NDS)-0833, 2021). A site's number counts its element's sites in the structure's order.", "Spin–orbit coupling is left out, which can move the gradients at and beside Pt. In our tests it moved some heavy elements' by next to nothing, and Bi's in Bi₂Se₃ by over half.", "We haven't compared a gradient at Pt with measurement, so the known error doesn't cover it."], "caution": "Some of these results are doubtful; see the notes after them.", "structure": {"cell": {"a": 9.412, "b": 5.789, "c": 9.956}, "sites": [["Pd", "2a", 0, 0, 0], ["Pt", "2a", 0, 0, 0.5001], ["Ag", "2b", 0.5, 0, 0.1645], ["Ag", "2b", 0.5, 0, 0.6644], ["Ag", "4c", 0.2484, 0, 0.3329], ["Ag", "4c", 0.2495, 0, 0.833], ["Ag", "4d", 0, 0.2495, 0.7508], ["Ag", "4e", 0.5, 0.2499, 0.4147], ["Ag", "8f", 0.2461, 0.2501, 0.5816]], "relaxed_in": "r²SCAN", "starting_structure": "a calculated one from the Alexandria database"}, "values": {"sites": {"Pd": {"Vzz_1e21_V_per_m2": -3.17, "asymmetry": 0.35, "isotope": "105Pd", "quadrupole_coupling_size_MHz": 50.6, "highest_NQR_line_MHz": 14.8}, "Pt": {"Vzz_1e21_V_per_m2": -5.33, "asymmetry": 0.16, "Vzz_axis": "along b (towards a neighbouring Pd)"}, "Ag1": {"Vzz_1e21_V_per_m2": null}, "Ag2": {"Vzz_1e21_V_per_m2": null}, "Ag3": {"Vzz_1e21_V_per_m2": -3.0, "asymmetry": 0.18}, "Ag4": {"Vzz_1e21_V_per_m2": -1.8, "asymmetry": 0.24}, "Ag5": {"Vzz_1e21_V_per_m2": -4.82, "asymmetry": 0.63}, "Ag6": {"Vzz_1e21_V_per_m2": null}, "Ag7": {"Vzz_1e21_V_per_m2": -2.9, "asymmetry": 0.58}}}, "ground_state": {"method": "r²SCAN", "program": "our DFT code", "energy_above_hull_meV_per_atom": 13, "magnetic_order": "none"}, "notes_on_the_results": {"notes": ["In 10²¹ V/m², Vzz comes out as −0.6 (asymmetry 0.03) at Ag1, +0.23 (asymmetry 0.62) at Ag2 and −0.4 (asymmetry 0.72) at Ag6. That isn't given as a value, since it changes much with the k-points.", "At Pt, a coarser mesh of k-points changes the gradient by 10%.", "By Löwdin's projections in our DFT code, Pt's d orbitals hold 9.32 electrons, and dxy + dx²−y² − (dxz + dyz)/2 − dz² is +0.03, with z along the axis of Vzz. These counts move charge from anions to cations, so they compare only between sites with like neighbours, and to about 0.03 electron. A positive imbalance makes Vzz more positive, but uneven p orbitals, which aren't counted, often outweigh it.", "The gradient at Pd and Pt is what is left of large parts that cancel. In our repeats of gradients over 0.3 × 10²¹ V/m² that passed our other checks, our DFT code's and VASP's sizes differed by over a quarter at 3 of 36 sites of Pd.", "At Pd, Ag3, Ag4, Ag5 and Ag7, a coarser mesh of k-points may change the gradient by up to a quarter, or by 0.04 × 10²¹ V/m² where it is small."]}, "run_times": {"this_property": ["Our DFT code, r²SCAN single point with electric field gradients (16 atoms, 847 k-points): 57 s on 16 vCPUs (Intel Xeon).", "Our DFT code, r²SCAN single point with electric field gradients on a coarser k-mesh as a check (16 atoms, 336 k-points): 2.9 min on 4 vCPUs (Intel Xeon).", "Our DFT code, r²SCAN single point (16 atoms, 864 k-points): 2.5 min on 16 vCPUs (Intel Xeon).", "Together these used 67 vCPU-minutes."]}}